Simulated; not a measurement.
{"formula": "La3TaO7", "space_group": "Cmcm", "property": "orbital make-up of the electronic states", "method": {"name": "r²SCAN, with Löwdin's projections of the states", "program": "our DFT code", "known_error": "In our tests on 61 crystals, our DFT code and VASP agreed within 0.05 eV on a centre and 1 point on a share nine times in ten, but another choice of orbitals often changes a share by 10 to 60% of itself, and typically moves a centre by 0.1 eV, or by 0.3 for an early metal's d and 0.7 for a metal's p."}, "notes": ["Our DFT code projects the states on free atoms' orbitals, made orthogonal by Löwdin's method, and our own script averages over energy, so counts and shares are approximate.", "A shell's centre is the mean energy of the middle 80% of its filled states, over all its element's atoms, and its marks are the means around their 10% and 90% points. Its count includes its share of the bonds, so a formally empty shell has one too.", "What a shell has below the lowest energy that is counted, as in the 2s bands of N, O and F, is left out, so its count can be short.", "Energies are from the valence-band top, and states are counted down to −12 eV. A shell may have gaps between its marks, so its centre is a mean and needn't be a level. Weight in a distant band can pull a mark far out, and the centre too.", "The shares of the highest filled and the lowest empty state are means over any states that are degenerate with them. Those within 0.3 eV can differ, since a flatter band nearby can outweigh that state.", "The rest of the states lies in shells that aren't named, such as most elements' outer s, or in no orbital, as between the atoms. Most metals' empty p shells aren't projected on, so their neighbours' counts and shares take in part of that weight.", "The d shell of La is wide enough to take in part of the neighbours' states, so its weight in the filled states can be too high.", "The f shell of La is empty in the free atom, so its count is mixed in from other states, and its weight in the filled states depends much on the projection.", "r²SCAN puts the empty f levels of La too low, so their share of the lowest empty states can be too high.", "These states are calculated without spin–orbit coupling, which would split Ta 5d.", "The remaining notes are on the crystal's structure and ground state.", "A crystal with this formula and space group has been made, but this one began from another, predicted structure, and needn't have the same arrangement of atoms.", "In a wide-gap oxide of Ti, V, Nb, Ta, Mo or W, the gap in r²SCAN is typically 0 to 15% below the measured edge of absorption, by our tests."], "caution": "The crystal's structure or ground state is in some doubt; see the notes after the results.", "values": {"filled_shells": {"La 5d": {"electrons_per_atom": 1.1, "centre_eV": -2.11, "lower_mark_eV": -3.5, "upper_mark_eV": -0.8}, "La 4f": {"electrons_per_atom": 0.2, "centre_eV": -1.06, "lower_mark_eV": -2.6, "upper_mark_eV": -0.3}, "Ta 5d": {"electrons_per_atom": 2.3, "centre_eV": -3.35, "lower_mark_eV": -4.3, "upper_mark_eV": -2.0}, "O 2p": {"electrons_per_atom": 4.8, "centre_eV": -1.7, "lower_mark_eV": -3.5, "upper_mark_eV": -0.5}}, "shares_within_0.3_eV_of_the_valence_band_top_percent": {"O 2p": 89, "La 4f": 4, "La 5d": 2, "the rest": 5}, "shares_within_0.3_eV_of_the_conduction_band_bottom_percent": {"Ta 5d": 68, "O 2p": 13, "La 5d": 9, "La 4f": 8, "the rest": 2}, "shares_of_the_highest_filled_state_percent": {"O 2p": 90, "La 4f": 5, "La 5d": 1, "the rest": 4}, "shares_of_the_lowest_empty_state_percent": {"Ta 5d": 76, "O 2p": 10, "La 4f": 6, "La 5d": 6, "the rest": 2}}, "structure": {"cell": {"a": 7.731, "b": 11.073, "c": 7.825}, "sites": [["La", "4a", 0, 0, 0], ["La", "8g", 0.2345, 0.2661, 0.25], ["Ta", "4b", 0, 0.5, 0], ["O", "4c", 0, 0.1333, 0.25], ["O", "4c", 0, 0.4513, 0.25], ["O", "4c", 0, 0.8715, 0.25], ["O", "16h", 0.1884, 0.3789, 0.5264]], "relaxed_in": "r²SCAN", "starting_structure": "a guess, made by putting other elements into another crystal's structure, and relaxing or resizing it with learned potentials"}, "ground_state": {"method": "r²SCAN", "program": "our DFT code", "energy_above_hull_meV_per_atom": 6, "magnetic_order": "none"}, "notes_on_the_results": {"notes": ["The remaining notes are on the crystal's structure and ground state.", "The crystal lies 6 meV per atom above another structure of this formula, one from the Materials Project in space group Cmcm too but with its atoms arranged differently."]}, "run_times": {"this_property": ["Our DFT code, r²SCAN single point with density of states (22 atoms, 4×4×4 k-mesh, 567-point k-mesh for the density of states): 39 s on 16 vCPUs (AMD EPYC)."]}}